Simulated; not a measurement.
{"formula": "LaMgAl11O19", "space_group": "P6_3mc", "property": "effective masses", "method": {"name": "r²SCAN without spin–orbit coupling or phonons, as the bare bands' conductivity masses, averaged over each edge's carriers at 300 K", "program": "The DFT code and BoltzTraP2 26.3.1"}, "notes": ["A carrier's mass is the harmonic mean over directions.", "The distance to the next band is the least at one k-point, among the states within 0.1 eV of the edge.", "A density-of-states mass gives the effective density of states at 300 K, and can lie under the conductivity mass where a band isn't parabolic.", "Values are capped at 50 mₑ. A heavier mass is only rough, and the interpolation's noise can make it far too light.", "The remaining notes are on the crystal's structure and ground state.", "The gap in r²SCAN is typically 20 to 30% too narrow, by our tests."], "caution": "Some of these results are doubtful; see the notes after them.", "structure": {"cell": {"a": 5.587, "c": 22.082}, "sites": [["La", "2b", "1/3", "2/3", 0.0005], ["Mg", "2b", "1/3", "2/3", 0.2759], ["Al", "2a", 0, 0, 0.252], ["Al", "2a", 0, 0, 0.4859], ["Al", "2b", "1/3", "2/3", 0.4374], ["Al", "2b", "1/3", "2/3", 0.5585], ["Al", "2b", "1/3", "2/3", 0.7233], ["Al", "6c", 0.1668, 0.8332, 0.8561], ["Al", "6c", 0.1685, 0.8315, 0.1411], ["O", "2a", 0, 0, 0.1037], ["O", "2a", 0, 0, 0.4026], ["O", "2b", "1/3", "2/3", 0.1871], ["O", "2b", "1/3", "2/3", 0.8051], ["O", "6c", 0.148, 0.852, 0.3054], ["O", "6c", 0.1566, 0.8434, 0.6983], ["O", "6c", 0.1805, 0.8195, 0.4981], ["O", "6c", 0.4935, 0.5065, 0.9002], ["O", "6c", 0.4963, 0.5037, 0.0972]], "relaxed_in": "r²SCAN", "starting_structure": "a calculated one from the Materials Project"}, "values": {"electron_mass_mₑ": "over 50", "electron_masses_by_direction_mₑ": {"in the ab plane": "over 50", "along c": "over 50"}, "electron_density_of_states_mass_mₑ": 30, "effective_density_of_conduction_states_at_300_K_per_cm3": 4e+21, "conduction_bottom_at": "M", "distance_to_the_next_conduction_band_eV": 0.0, "hole_mass_mₑ": 2.0, "hole_masses_by_direction_mₑ": {"in the ab plane": 6.4, "along c": 0.86}, "hole_density_of_states_mass_mₑ": 3.6, "effective_density_of_valence_states_at_300_K_per_cm3": 1.7e+20, "valence_top_at": "Γ", "distance_to_the_next_valence_band_eV": 0.01}, "ground_state": {"method": "r²SCAN", "program": "dft", "energy_above_hull_meV_per_atom": 0, "magnetic_order": "none"}, "notes_on_the_results": {"notes": ["Electrons, whose edge lies at M: 51 mₑ in the ab plane and 82000 along c, with a harmonic mean of 76. Their density-of-states mass, with all bands and valleys, is 29.6 mₑ. Two bands meet at the edge, to within 5 meV.", "HSE06 puts the conduction bottom at Γ, so the electrons' masses may differ from these.", "With spin–orbit coupling the conduction bottom is at K, so the electrons' masses may differ from these."], "on_the_method": {"known_error": "We have no test on bands as narrow as its electrons', whose masses depend strongly on the functional, and whose real carriers often hop as small polarons, while in our tests the holes' masses of nine semiconductors were 13% off HSE06's."}}, "run_times": {"this_property": ["r²SCAN single point with band energies, 6 runs (64 atoms, 16 k-points): from 20 s (bands at 20 k-points) to 3.6 min (bands at 320 k-points) on 16 vCPUs (AMD EPYC), summing to 11 min.", "r²SCAN single point with band energies (64 atoms, 16 k-points, bands at 1 k-point): 22 s on 4 vCPUs (AMD EPYC).", "BoltzTraP2, band interpolation and Boltzmann transport (64 atoms, 26 bands, 347 irreducible k-points): 25 s on 4 vCPUs (AMD EPYC).", "Together these used 2.9 vCPU-hours."]}}